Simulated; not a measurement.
{"series": "The Al–Os system: Hall coefficients", "what_changes": "the structure, and the share of Os where the formulas differ", "about": "These values are gathered from the members' own records, and the series may have further members that aren't given here. A pair of members is compared in the methods that have both. The methods disagree on it if two put it in opposite orders, each by more than any stated margin, and it's otherwise too close to tell if one is within that margin. Signs are counted likewise. A percentage is null where the mean size is within the margin. Agreement between methods doesn't show that they're right.", "quantities": [{"quantity": "the mean weak-field Hall coefficient at 295 K, for equal mean free paths, in 1e-10 m³/C", "methods_and_checks": ["Plane-wave PAW DFT, on perfect crystals at zero pressure, some of which may really be disordered, or stable only at another pressure or temperature. The main method is r²SCAN. Every method takes the main one's 0 K lattice. The transport is semiclassical, and the scattering isn't calculated: all states are assumed to have equal paths. The mean is a third of the Hall tensor's trace, and is negative for electrons. Our Hall coefficients missed their lab check, which was fixed beforehand for equal paths. In 15 nonmagnetic compounds at room temperature, two of them silicides and none an aluminide, the main method's differed from the measured ones by a median 59%, with one sign wrong, and 5 of 14 elements' signs were wrong too. For equal times the compounds' differed by 57%, with no sign wrong. With the phonons' own scattering they differed by 39%, with no sign wrong, in the 14 that gave a value. Most of the measurements are of films or were read off figures, and three doubtful ones were left out. Other studies of three of our worst misses, which we looked for only afterwards, differ from those used by up to tenfold and lie nearer to ours, so these figures may overstate our errors up to twofold."], "members": [{"member": "Os4Al13 (C2/m)", "note": "In r²SCAN its ρλ differs 4.5-fold between directions, so a polycrystal's Hall coefficient can lie far from this mean.", "r²SCAN": 8.65, "PBEsol": 8.28, "LAK": 8.29, "HSE06": 8.42, "r²SCAN with spin–orbit coupling": 6.63}, {"member": "Os2Al3 (I4/mmm)", "note": "In HSE06 the program warned of a possible lower state, with a gap or unpaired spins, though true metals can get that warning too. None was searched for. In r²SCAN its ρλ differs 3.3-fold between directions, so a polycrystal's Hall coefficient can lie far from this mean.", "r²SCAN": 3.07, "PBEsol": 3.12, "LAK": 3.08, "HSE06": 2.89, "r²SCAN with spin–orbit coupling": 3.51}, {"member": "OsAl (Pm-3m)", "note": "In HSE06 the program warned of a possible lower state, with a gap or unpaired spins, though true metals can get that warning too. None was searched for.", "r²SCAN": 1.32, "PBEsol": 1.3, "LAK": 1.34, "HSE06": 1.36, "r²SCAN with spin–orbit coupling": 1.37}], "agreement": {"margin": 0.05, "all methods": {"on_each_member's_sign": {"agree": 3, "disagree": 0}, "on_each_pair's_order": {"agree": 3, "disagree": 0}}, "PBEsol against r²SCAN": {"on_each_member's_sign": {"agree": 3, "disagree": 0}, "on_each_pair's_order": {"agree": 3, "disagree": 0}, "mean_difference": -0.113, "mean_absolute_difference_as_percent_of_the_mean_size": 3.4, "mean_absolute_difference_in_changes_between_members_as_percent_of_their_mean_size": 5.7}, "LAK against r²SCAN": {"on_each_member's_sign": {"agree": 3, "disagree": 0}, "on_each_pair's_order": {"agree": 3, "disagree": 0}, "mean_difference": -0.11, "mean_absolute_difference_as_percent_of_the_mean_size": 3.0, "mean_absolute_difference_in_changes_between_members_as_percent_of_their_mean_size": 5.2}, "HSE06 against r²SCAN": {"on_each_member's_sign": {"agree": 3, "disagree": 0}, "on_each_pair's_order": {"agree": 3, "disagree": 0}, "mean_difference": -0.123, "mean_absolute_difference_as_percent_of_the_mean_size": 3.5, "mean_absolute_difference_in_changes_between_members_as_percent_of_their_mean_size": 3.7}, "r²SCAN with spin–orbit coupling against r²SCAN": {"on_each_member's_sign": {"agree": 3, "disagree": 0}, "on_each_pair's_order": {"agree": 3, "disagree": 0}, "mean_difference": -0.51, "mean_absolute_difference_as_percent_of_the_mean_size": 19.2, "mean_absolute_difference_in_changes_between_members_as_percent_of_their_mean_size": 33.6}}}, {"quantity": "the mean weak-field Hall coefficient at 295 K, for equal relaxation times, in 1e-10 m³/C", "methods_and_checks": ["Plane-wave PAW DFT, on perfect crystals at zero pressure, some of which may really be disordered, or stable only at another pressure or temperature. The main method is r²SCAN. Every method takes the main one's 0 K lattice. The transport is semiclassical, and the scattering isn't calculated: all states are assumed to have equal times. The mean is a third of the Hall tensor's trace, and is negative for electrons. Our Hall coefficients missed their lab check, which was fixed beforehand for equal paths. In 15 nonmagnetic compounds at room temperature, two of them silicides and none an aluminide, the main method's differed from the measured ones by a median 59%, with one sign wrong, and 5 of 14 elements' signs were wrong too. For equal times the compounds' differed by 57%, with no sign wrong. With the phonons' own scattering they differed by 39%, with no sign wrong, in the 14 that gave a value. Most of the measurements are of films or were read off figures, and three doubtful ones were left out. Other studies of three of our worst misses, which we looked for only afterwards, differ from those used by up to tenfold and lie nearer to ours, so these figures may overstate our errors up to twofold."], "members": [{"member": "Os4Al13 (C2/m)", "note": "In r²SCAN its ρλ differs 4.5-fold between directions, so a polycrystal's Hall coefficient can lie far from this mean.", "r²SCAN": 8.42, "PBEsol": 8.45, "LAK": 8.35, "HSE06": 9.22, "r²SCAN with spin–orbit coupling": 6.79}, {"member": "Os2Al3 (I4/mmm)", "note": "In HSE06 the program warned of a possible lower state, with a gap or unpaired spins, though true metals can get that warning too. None was searched for. In r²SCAN its ρλ differs 3.3-fold between directions, so a polycrystal's Hall coefficient can lie far from this mean.", "r²SCAN": 3.32, "PBEsol": 3.31, "LAK": 3.28, "HSE06": 3.39, "r²SCAN with spin–orbit coupling": 2.75}, {"member": "OsAl (Pm-3m)", "note": "In HSE06 the program warned of a possible lower state, with a gap or unpaired spins, though true metals can get that warning too. None was searched for.", "r²SCAN": 1.53, "PBEsol": 1.49, "LAK": 1.57, "HSE06": 1.53, "r²SCAN with spin–orbit coupling": 1.46}], "agreement": {"margin": 0.05, "all methods": {"on_each_member's_sign": {"agree": 3, "disagree": 0}, "on_each_pair's_order": {"agree": 3, "disagree": 0}}, "PBEsol against r²SCAN": {"on_each_member's_sign": {"agree": 3, "disagree": 0}, "on_each_pair's_order": {"agree": 3, "disagree": 0}, "mean_difference": -0.00667, "mean_absolute_difference_as_percent_of_the_mean_size": 0.6, "mean_absolute_difference_in_changes_between_members_as_percent_of_their_mean_size": 1.0}, "LAK against r²SCAN": {"on_each_member's_sign": {"agree": 3, "disagree": 0}, "on_each_pair's_order": {"agree": 3, "disagree": 0}, "mean_difference": -0.0233, "mean_absolute_difference_as_percent_of_the_mean_size": 1.1, "mean_absolute_difference_in_changes_between_members_as_percent_of_their_mean_size": 1.6}, "HSE06 against r²SCAN": {"on_each_member's_sign": {"agree": 3, "disagree": 0}, "on_each_pair's_order": {"agree": 3, "disagree": 0}, "mean_difference": 0.29, "mean_absolute_difference_as_percent_of_the_mean_size": 6.6, "mean_absolute_difference_in_changes_between_members_as_percent_of_their_mean_size": 11.6}, "r²SCAN with spin–orbit coupling against r²SCAN": {"on_each_member's_sign": {"agree": 3, "disagree": 0}, "on_each_pair's_order": {"agree": 3, "disagree": 0}, "mean_difference": -0.757, "mean_absolute_difference_as_percent_of_the_mean_size": 17.1, "mean_absolute_difference_in_changes_between_members_as_percent_of_their_mean_size": 22.6}}}, {"quantity": "the transverse magnetoresistance at 295 K, in 10 T and for a path of 10 nm, in %", "methods_and_checks": ["Plane-wave PAW DFT, on perfect crystals at zero pressure, some of which may really be disordered, or stable only at another pressure or temperature. The main method is r²SCAN. Every method takes the main one's 0 K lattice. The transport is semiclassical, and the scattering isn't calculated: all states are assumed to have equal paths. It's a mean over three axes at right angles, and has no lab check."], "members": [{"member": "Os4Al13 (C2/m)", "r²SCAN": 1.8, "PBEsol": 1.8, "LAK": 2.0, "HSE06": 1.9, "r²SCAN with spin–orbit coupling": 1.1}, {"member": "Os2Al3 (I4/mmm)", "note": "In HSE06 the program warned of a possible lower state, with a gap or unpaired spins, though true metals can get that warning too. None was searched for.", "r²SCAN": 0.46, "PBEsol": 0.53, "LAK": 0.42, "HSE06": 0.39, "r²SCAN with spin–orbit coupling": 0.35}, {"member": "OsAl (Pm-3m)", "note": "In HSE06 the program warned of a possible lower state, with a gap or unpaired spins, though true metals can get that warning too. None was searched for.", "r²SCAN": 0.49, "PBEsol": 0.57, "LAK": 0.41, "HSE06": 0.44, "r²SCAN with spin–orbit coupling": 0.22}], "agreement": {"margin": 0.01, "all methods": {"on_each_member's_sign": {"agree": 3, "disagree": 0}, "on_each_pair's_order": {"agree": 2, "disagree": 1}}, "PBEsol against r²SCAN": {"on_each_member's_sign": {"agree": 3, "disagree": 0}, "on_each_pair's_order": {"agree": 3, "disagree": 0}, "mean_difference": 0.05, "mean_absolute_difference_as_percent_of_the_mean_size": 5.5, "mean_absolute_difference_in_changes_between_members_as_percent_of_their_mean_size": 6.0}, "LAK against r²SCAN": {"on_each_member's_sign": {"agree": 3, "disagree": 0}, "on_each_pair's_order": {"agree": 2, "disagree": 0, "too_close_to_tell": 1}, "mean_difference": 0.0267, "mean_absolute_difference_as_percent_of_the_mean_size": 11.6, "mean_absolute_difference_in_changes_between_members_as_percent_of_their_mean_size": 20.9}, "HSE06 against r²SCAN": {"on_each_member's_sign": {"agree": 3, "disagree": 0}, "on_each_pair's_order": {"agree": 3, "disagree": 0}, "mean_difference": -0.00667, "mean_absolute_difference_as_percent_of_the_mean_size": 8.0, "mean_absolute_difference_in_changes_between_members_as_percent_of_their_mean_size": 12.7}, "r²SCAN with spin–orbit coupling against r²SCAN": {"on_each_member's_sign": {"agree": 3, "disagree": 0}, "on_each_pair's_order": {"agree": 2, "disagree": 1}, "mean_difference": -0.36, "mean_absolute_difference_as_percent_of_the_mean_size": 39.3, "mean_absolute_difference_in_changes_between_members_as_percent_of_their_mean_size": 44.0}}}]}